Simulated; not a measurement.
{"reaction": "SiMe3F → SiMe2F + Me", "what": "Loss of Me from fluorotrimethylsilane as a radical, in the gas", "ligands": {"Me": "methyl"}, "about": "Each species is calculated as one uncharged molecule in vacuum, in its lowest form found, whatever its form in a real solid, liquid or vapour. Molecules are chosen to fill series, and some have never been made.", "series": ["Loss of Me from MMe3F as a radical, in the gas", "Loss of X from SiFX3 as a radical, in the gas", "Loss of Me from SiMe3Z as a radical, in the gas", "Loss of Me from SiMeₙF₄₋ₙ as a radical, in the gas"], "method": {"program": "The DFT code, in Gaussian basis sets, with all electrons and scalar relativity (X2C).", "structures": "Shapes, conformers and spins were searched with the learned potential OrbMol-v2. The lowest few of each spin were then relaxed in PBE0-D3(BJ), which also gave the harmonic vibrations. That used x2c-TZVPPall on C and H, and the energies' basis on other atoms.", "energies": "Single points on those structures, each with a search for lower electronic states, in x2c-TZVPPall (quadruple zeta from K on) with added diffuse functions, and with no counterpoise correction. Open shells are unrestricted, and so is a singlet where that lowers it. Each species has the spin that is lowest in ωB97M-V, which is the main method. ωB97M(2) is a double hybrid.", "CCSD(T)": "On restricted Hartree–Fock orbitals, in x2c-TZVPPall, plus MP2's change on going to x2c-QZVPPall with added diffuse functions. Hf to Hg instead have cc-pwCVTZ-PP and cc-pwCVQZ-PP, with core potentials. The valence is correlated, with any shells just under it, and the rest is frozen. It isn't extrapolated to a complete basis.", "thermal_terms": "An ideal gas at 1 bar, of rigid rotors with PBE0-D3(BJ)'s unscaled harmonic vibrations. The entropy of modes under about 100 cm⁻¹ is damped by Grimme's formula. Only one conformer counts, so entropies and free energies of floppy molecules are rough. All the methods share these terms, and the spin–orbit shift.", "charges_and_bond_orders": "Intrinsic charges and spin populations come from the DFT code's own form of intrinsic atomic orbitals, and bond orders are Wiberg–Mayer indices in similar orbitals.", "spin_orbit_coupling": "Only degenerate radicals' first-order lowering is counted, from their PBE0 orbitals, or for a free atom from the DFT code's built-in PBE atom."}, "check_against_measurements": "On 36 measured main-group bond enthalpies (nearly all to H, halogens or alkyls, and none of them to Ga or In), ωB97M-V is off by a mean of 10 kJ/mol (3.1%), and passes the marks that were set beforehand. Its changes between like molecules are 18% off, and 40 of the 40 clear ones have the right sign. The other methods' mean errors are PBE0-D3(BJ) 4.7% on 39, r²SCAN-D4 5.4% on 39, ωB97M(2) 3.3%, CCSD(T) 3.3% on 38. Cases that the two ωB97M functionals were probably fitted to don't count for those.", "check_of_the_search": "Of 139 random reactions that were searched again, with 2.5 times the effort and other random starts, 0 of 263 species and 2 of 32 saddles came out over 4 kJ/mol lower. The largest fall in a barrier was 41 kJ/mol (13%). The reaction enthalpies moved by a mean of 0.1 kJ/mol (0.04%). That leaves out 1 whose repeat hadn't ended.", "products_less_reactants": {"enthalpy_at_298_K_kJ_per_mol": {"ωB97M-V": 406.4, "PBE0-D3(BJ)": 384.0, "r²SCAN-D4": 368.7, "ωB97M(2)": 404.2, "CCSD(T)": 396.6}, "agreement": "The 5 values agree on its sign. They span 38 kJ/mol, or 9% of ωB97M-V's.", "its_parts_kJ_per_mol": {"ωB97M-V electronic energy": 421.6, "spin–orbit shift": 0.0, "PBE0-D3(BJ) zero-point energy": -20.6, "heating to 298 K": 5.3}, "PBE0-D3(BJ)_entropy_at_298_K_J_per_mol_K": 172, "ωB97M-V_Gibbs_energy_at_1_bar_kJ_per_mol": {"298 K": 355, "500 K": 320, "700 K": 285}, "D3(BJ)_dispersion's_part_of_PBE0's_value_kJ_per_mol": 6.7}, "the_broken_bond_in_PBE0-D3(BJ)": {"ligand": "Me", "distances_Å": {"Si–C": 1.86}, "bond_order": 0.87, "relaxed_force_constant_N_per_m": 297, "ligand's_intrinsic_charge_e": -0.3, "ligand's_Bader_charge_e": -0.7, "electronic_energy_to_part_the_unrelaxed_fragments_kJ_per_mol": 435, "their_relaxation_afterwards_kJ_per_mol": {"the rest": 0, "the ligand": -36}}, "ceilings_on_the_rate": {"method": "A rough ceiling, as no path was searched: the equilibrium constant, times the rate at which the two products would rejoin if every collision of hard spheres 5 Å across did so, and at most kT/h. A barrier to rejoining, a change of spin or the need to line up makes the real rate lower, perhaps by powers of ten. It's the forward rate alone, in the high-pressure limit, so a small molecule at a reactor's pressure can be far slower, and a surface far faster. The rates aren't checked against measurements, and an error of 10 kJ/mol changes one 8-fold at 300 °C. The methods share their entropies, whose error can be tenfold too, and isn't in the spread.", "200 °C": {"log10_of_the_rate_per_s": {"ωB97M-V": -25.8, "PBE0-D3(BJ)": -23.3, "r²SCAN-D4": -21.6, "ωB97M(2)": -25.6, "CCSD(T)": -24.7}, "spread_across_methods_in_powers_of_ten": 4.2, "in_ωB97M-V": {"set_by": "the products' parting", "ΔH_kJ_per_mol": 407, "log10_of_the_prefactor_of_exp(−ΔH/RT)_per_s": 19.1}}, "300 °C": {"log10_of_the_rate_per_s": {"ωB97M-V": -18.0, "PBE0-D3(BJ)": -16.0, "r²SCAN-D4": -14.6, "ωB97M(2)": -17.8, "CCSD(T)": -17.1}, "spread_across_methods_in_powers_of_ten": 3.4, "in_ωB97M-V": {"set_by": "the products' parting", "ΔH_kJ_per_mol": 406, "log10_of_the_prefactor_of_exp(−ΔH/RT)_per_s": 19.0}}, "400 °C": {"log10_of_the_rate_per_s": {"ωB97M-V": -12.5, "PBE0-D3(BJ)": -10.8, "r²SCAN-D4": -9.6, "ωB97M(2)": -12.4, "CCSD(T)": -11.8}, "spread_across_methods_in_powers_of_ten": 2.9, "in_ωB97M-V": {"set_by": "the products' parting", "ΔH_kJ_per_mol": 406, "log10_of_the_prefactor_of_exp(−ΔH/RT)_per_s": 18.9}}}, "species": [{"species": "SiMe3F", "name": "fluorotrimethylsilane", "formula": "C3H9FSi", "spin": "singlet", "starts_relaxed": {"by the learned potential": 16, "by DFT, until clearly higher": 1}, "in_PBE0-D3(BJ)": {"bonds_to_the_centre": [{"ligand": "Me", "count": 3, "distances_Å": {"Si–C": 1.86}, "bond_order": 0.87, "relaxed_force_constant_N_per_m": 297, "ligand's_intrinsic_charge_e": -0.3}, {"ligand": "F", "count": 1, "distances_Å": {"Si–F": 1.615}, "bond_order": 0.65, "relaxed_force_constant_N_per_m": 473, "ligand's_intrinsic_charge_e": -0.57}], "angles_degrees": {"C–Si–C": [112], "C–Si–F": [107]}, "centre's_charge_e": {"intrinsic": 1.48, "Bader": 2.98}, "dipole_moment_D": 1.84, "highest_filled_level_eV": -8.59, "orbital_gap_eV": 8.31, "zero_point_energy_kJ_per_mol": 297.4, "entropy_at_298_K_J_per_mol_K": 352, "strongest_harmonic_infrared_bands_[cm⁻¹,km/mol]": [[767, 56], [867, 258], [913, 175], [1279, 124], [3134, 46]], "atoms_Å": "Si 0.000 0.000 0.000; C 0.758 -0.578 -1.597; H 1.051 0.270 -2.221; H 0.049 -1.184 -2.166; H 1.647 -1.185 -1.412; C -0.429 -1.427 1.113; H 0.450 -2.041 1.320; H -0.827 -1.074 2.066; H -1.184 -2.067 0.650; C -1.467 1.104 -0.296; H -1.873 1.477 0.646; H -2.263 0.562 -0.813; H -1.193 1.964 -0.910; F 1.115 0.883 0.765"}}, {"species": "SiMe2F", "name": "fluorodimethylsilicon", "formula": "C2H6FSi", "spin": "doublet", "⟨S²⟩_in_ωB97M-V": 0.751, "starts_relaxed": {"by the learned potential": 16, "by DFT, until clearly higher": 1}, "in_PBE0-D3(BJ)": {"bonds_to_the_centre": [{"ligand": "Me", "count": 2, "distances_Å": {"Si–C": 1.867}, "bond_order": 0.92, "relaxed_force_constant_N_per_m": 278, "ligand's_intrinsic_charge_e": -0.28}, {"ligand": "F", "count": 1, "distances_Å": {"Si–F": 1.615}, "bond_order": 0.69, "relaxed_force_constant_N_per_m": 470, "ligand's_intrinsic_charge_e": -0.56}], "angles_degrees": {"C–Si–C": [112], "C–Si–F": [107]}, "centre's_charge_e": {"intrinsic": 1.13, "Bader": 2.22}, "centre's_intrinsic_spin_population": 0.83, "dipole_moment_D": 1.9, "highest_filled_level_eV": -5.73, "orbital_gap_eV": 3.87, "zero_point_energy_kJ_per_mol": 198.6, "entropy_at_298_K_J_per_mol_K": 329, "strongest_harmonic_infrared_bands_[cm⁻¹,km/mol]": [[773, 19], [785, 86], [847, 64], [882, 138], [1262, 42]], "atoms_Å": "Si 0.000 0.000 0.000; C -0.462 -0.153 1.802; H -1.301 -0.837 1.940; H 0.384 -0.528 2.382; H -0.747 0.827 2.198; C 1.401 1.203 -0.276; H 1.125 2.189 0.110; H 1.636 1.301 -1.336; H 2.299 0.866 0.246; F -1.291 0.575 -0.782"}}, {"species": "Me", "name": "methyl radical", "formula": "CH3", "smiles": "[CH3]", "spin": "doublet", "⟨S²⟩_in_ωB97M-V": 0.753}], "run_times": ["search over shapes, conformers and spins, with the learned potential OrbMol-v2, 3 runs (4 to 14 atoms): 13 to 24 s each on 4 vCPUs (AMD EPYC).", "PBE0-D3(BJ) relaxations and vibrations, in the DFT code, 3 runs (4 to 14 atoms): 14 to 61 s each on 4 vCPUs (AMD EPYC, Intel Xeon).", "single points in four functionals, with PBE0's charges and bond orders, in the DFT code, 3 runs (4 to 14 atoms): 15 to 53 s each on 4 vCPUs (AMD EPYC).", "CCSD(T) in a triple-zeta basis, and MP2 in a quadruple-zeta one, in the DFT code (14 atoms): 22 s on 16 vCPUs (AMD EPYC).", "CCSD(T) in a triple-zeta basis, and MP2 in a quadruple-zeta one, in the DFT code (10 atoms): 68 s on 8 vCPUs (AMD EPYC).", "CCSD(T) in a triple-zeta basis, and MP2 in a quadruple-zeta one, in the DFT code (4 atoms): 4 s on 4 vCPUs (AMD EPYC).", "PBE0-D3(BJ) single points of the two unrelaxed fragments, in the DFT code (10 atoms): 6 s on 4 vCPUs (AMD EPYC)."]}